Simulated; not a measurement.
{"title": "Ligand's removal by adsorbed hydrogen, on bare Co(0001): first CH₄ dissociates at a bond to H; and in this step the two parts join again and leave", "sort": "ligand's removal by adsorbed hydrogen", "process": "Steps of this sort occur in the reducing step of a metal's deposition. These molecules and this surface are one of many combinations that were calculated for comparison, and need not be a working process.", "equation": "Me* + H* → CH₄", "notation": "A star marks what is bound to the surface.", "surface": "bare Co(0001), carrying the product of CH₄ → Me* + H*", "molecules": ["CH₄, methane"], "series": [{"series": "on several surfaces: first CH₄ dissociates at a bond to H; and in this step the two parts join again and leave", "what_changes": "the surface", "here": "bare Co(0001)"}, {"series": "on bare Co(0001): first HL dissociates at a bond to H; and in this step the two parts join again and leave", "what_changes": "the ligand L", "here": "Me"}], "method": {"slab": "The slab was cut from the bulk crystal, with 4 atomic layers. The lowest 2 are held at the bulk's places. The cell has r²SCAN+rVV10's own lattice constants. For this record DFT relaxed all but the 32 held atoms of the slab's 69 (Co₆₄CH₄), in a periodic cell of 9.85 by 9.85 Å at 120° (0.84 nm²) that is 22.5 Å high.", "dft": "Plane-wave PAW DFT in our DFT code, with a cutoff of 510 eV (around which the plane waves fade out), a 3×3 mesh of k-points shifted from Γ by 0.5 and 0.5 of a step, Gaussian smearing of 0.2 eV and a dipole correction. Each gas is one molecule in a box, at the same cutoff. Structures were converged on r²SCAN+rVV10's own forces, to 0.03 eV/Å unless a doubt says otherwise, by our optimiser, in which a learned potential only chooses the next point. Each energy is then a single point with a search for lower electronic states, magnetic ones included. That search keeps the metal's magnetic order.", "search": "Paths were searched with the potential PET-OMat (PET-OMat-S 1.0, learned from PBE with spin), with D3(BJ) added. From 1 choice of reacting atoms it relaxed 192 poses with the bonds half made, tried to climb from 4 of them to saddles, and drove the bonds from 20 other starts, and found 24 paths, repeats included. A second learned potential made 122 further searches for saddles. 5 of the lowest paths were then tried in DFT. The record gives one that runs downhill from the gas if there is one, and otherwise the lowest, preferring those without side reactions. Each saddle has a negative curvature in DFT, and was followed down on both sides. A lower path, or another reaction altogether, may exist.", "zero_point_terms": "They are harmonic, from the vibrations of 10 atoms at and around the reacting bonds, with all the others held. Each is for r²SCAN+rVV10's own states, and needn't suit a method whose value is between others.", "warnings": "The optimiser's points go through the program's interface for dynamics, which can warn of a trajectory's energy whenever the search jumps to an unrelated structure. A real change of electronic state at a given structure shows against its single point, and is then listed as a doubt."}, "known_errors": ["Too few measurements were found to check this sort of step. Against the barrier to H₂'s desorption from Cu(111), derived from experiments, r²SCAN+rVV10 was 0.10 eV too high (11% of its size). On the same structures the error was 0.01 eV (1%) in rev-vdW-DF2, 0.01 eV (1%) in RPBE.", "In 97 random steps of this kind, searched with one potential, a second search with twice the tries found a path more than 0.1 eV lower, or one with no barrier, in 16, where barriers averaged 0.9 eV. Three slower ones hadn't ended, and neither search can find a mechanism that wasn't among its routes.", "On our structures, mostly of non-metals, VASP's single points repeated 133 of r²SCAN+rVV10's barriers to 0.008 eV on average (1% of their mean size), and 159 reaction energies to 0.012 eV (1%). A finer k-mesh moved such values by under 0.01 eV on average (under 1%), and by 0.17 eV at most.", "Energies are electronic ones, extrapolated to no smearing, with no zero-point, thermal or entropy terms and no spin–orbit coupling. They hold for this slab and coverage, and the slab's size wasn't varied for this case."], "doubts": ["Some of these results are doubtful; see the notes after them."], "reacting_bonds": {"site_and_mechanism": "from neighbouring sites", "bonds_to_form": ["H66–C65"], "bonds_free_to_break_or_stay": ["H66–Co49", "H66–Co52", "H66–Co64", "C65–Co60", "C65–Co61", "C65–Co64"]}, "outcome": "One saddle was found on the path.", "values": [{"quantity": "barrier", "definition": "The energy of the saddle less that of the surface before the step. The path itself starts 0.51 eV above the latter, and no barrier between those two was calculated.", "eV": {"r²SCAN+rVV10": 1.24, "rev-vdW-DF2": 1.08, "RPBE": 1.01}, "agreement": "The slab's 2 methods with dispersion span 0.16 eV, or 13% of r²SCAN+rVV10's value.", "zero_point_term_to_add_eV": {"r²SCAN+rVV10": -0.03}}, {"quantity": "reverse barrier", "definition": "The energy of the saddle less that of the path's end.", "eV": {"r²SCAN+rVV10": 0.88, "rev-vdW-DF2": 1.01, "RPBE": 1.42}, "agreement": "The slab's 2 methods with dispersion span 0.13 eV, or 15% of r²SCAN+rVV10's value.", "zero_point_term_to_add_eV": {"r²SCAN+rVV10": -0.14}}, {"quantity": "reaction energy", "definition": "The energy of the products apart less that of the surface before the step. It's negative where the step releases energy. The surface after was relaxed from this path's end, and may not be in its lowest form.", "eV": {"r²SCAN+rVV10": 0.51, "rev-vdW-DF2": 0.18, "RPBE": -0.52}, "zero_point_term_to_add_eV": {"r²SCAN+rVV10": 0.09}}, {"quantity": "reaction energy before anything leaves", "definition": "The energy of the path's end less that of the surface before the step.", "eV": {"r²SCAN+rVV10": 0.36, "rev-vdW-DF2": 0.07, "RPBE": -0.41}, "zero_point_term_to_add_eV": {"r²SCAN+rVV10": 0.1}}, {"quantity": "desorption energy of what leaves", "definition": "The energy of the products apart less that of the path's end. It includes the surface's relaxation afterwards, and no barrier to it was searched for.", "eV": {"r²SCAN+rVV10": 0.15, "rev-vdW-DF2": 0.11, "RPBE": -0.11}, "zero_point_term_to_add_eV": {"r²SCAN+rVV10": -0.01}}], "rate_constants": {"about": "log₁₀ of rates in s⁻¹ over one saddle at one site, by harmonic transition-state theory. Each takes its method's energies, and r²SCAN+rVV10's quantum vibrations of the atoms that the zero-point terms cover, with those under 50 cm⁻¹ raised to that. The spread is that of the methods with dispersion. It isn't the whole error, since tunnelling, other paths, anharmonic motion and the other atoms' entropy are left out. None is given where a barrier is too low for the theory, or from a molecule that the method binds by under 3kT. They haven't been checked against measurements, and aren't rates of growth or etching.", "tables": [{"of": "From the surface before the step over the saddle.", "rates": [{"celsius": 100, "log10_per_second": {"r²SCAN+rVV10": -2.8, "rev-vdW-DF2": -0.7, "RPBE": 0.2}, "spread_in_decades": 2.1}, {"celsius": 200, "log10_per_second": {"r²SCAN+rVV10": 0.7, "rev-vdW-DF2": 2.4, "RPBE": 3.1}, "spread_in_decades": 1.7}, {"celsius": 300, "log10_per_second": {"r²SCAN+rVV10": 3.0, "rev-vdW-DF2": 4.5, "RPBE": 5.0}, "spread_in_decades": 1.5}, {"celsius": 400, "log10_per_second": {"r²SCAN+rVV10": 4.7, "rev-vdW-DF2": 5.9, "RPBE": 6.4}, "spread_in_decades": 1.2}]}, {"of": "Backwards from the path's end over the saddle. The molecule can desorb instead, so this doesn't rank gases by how readily they react.", "rates": [{"celsius": 100, "log10_per_second": {"r²SCAN+rVV10": 0.6, "rev-vdW-DF2": -1.1, "RPBE": null}, "spread_in_decades": 1.7}, {"celsius": 200, "log10_per_second": {"r²SCAN+rVV10": 2.7, "rev-vdW-DF2": null, "RPBE": null}}]}]}, "notes": ["A separate search over sites and conformers found no product of this equation alone that lies more than 0.05 eV below this path's."], "states": {"about": "All of these are r²SCAN+rVV10's, unless a key names another method. An atom's number is its place in the cell, and a bonded neighbour is any atom within about 1.3 times the sum of the covalent radii, which at a saddle can be a mere contact. Energies count from the surface before the step, with any arriving gas far away. An imaginary wavenumber is from DFT's curvature along a direction that the optimiser's model gave, so its size is a lower limit. Stiff vibrations are the harmonic ones above 1300 cm⁻¹, of the atoms around the reacting bonds alone. Atoms' moments are Hirshfeld's. Where a molecule has no bound empty level, its LUMO is a state of its box. A d band's centre is taken from 10 eV below the Fermi level to 5 eV above. The dipole is the whole cell's, and is positive where its positive end is on top.", "in_order": [{"state": "the surface before the step", "is": "a minimum", "energy_eV": 0.0, "lengths_Å": {"H66–C65": 2.8, "H66–Co49": 1.75, "H66–Co52": 1.7, "H66–Co64": 1.79, "C65–Co60": 2.12, "C65–Co61": 2.18, "C65–Co64": 2.22}, "stiff_vibrations_per_cm": [1356, 1376, 2858, 2908, 2965], "bonded_neighbours_Å": {"Co49": "H66 1.75, 9 Co at 2.39 to 2.51", "Co52": "H66 1.70, 9 Co at 2.40 to 2.48", "Co60": "C65 2.12, 9 Co at 2.41 to 2.49", "Co61": "C65 2.18, 9 Co at 2.43 to 2.51", "Co64": "H66 1.79, C65 2.22, 9 Co at 2.47 to 2.50", "C65": "H69 1.10, H68 1.11, H67 1.11, Co60 2.12, Co61 2.18, Co64 2.22", "H66": "Co52 1.70, Co49 1.75, Co64 1.79"}, "bader_charges_e": {"Co49": 0.08, "Co52": 0.07, "Co60": 0.12, "Co61": 0.12, "Co64": 0.22, "C65": -0.48, "H66": -0.36}, "moments_muB": {"cell": 114.88, "Co49": 1.79, "Co52": 1.74, "Co60": 1.73, "Co61": 1.77, "Co64": 1.78, "C65": 0.02, "H66": 0.0}, "work_function_eV": 4.68, "d_band_centres_from_the_fermi_level_eV": {"Co49": -1.85, "Co52": -1.84, "Co60": -1.81, "Co61": -1.79, "Co64": -1.85}, "cell's_moment_by_method_muB": {"r²SCAN+rVV10": 114.9, "rev-vdW-DF2": 105.9, "RPBE": 107.0}, "dipole_e_Å": 0.22}, {"state": "the path's start", "is": "a minimum", "energy_eV": 0.51, "lengths_Å": {"H66–C65": 2.23, "H66–Co49": 1.58, "H66–Co52": 2.88, "H66–Co64": 1.78, "C65–Co60": 2.06, "C65–Co61": 2.32, "C65–Co64": 2.32}, "other_bonds_since_the_reactants": "Co61–H66 formed"}, {"state": "the saddle", "is": "a saddle", "energy_eV": 1.24, "lengths_Å": {"H66–C65": 1.43, "H66–Co49": 2.01, "H66–Co52": 3.19, "H66–Co64": 1.72, "C65–Co60": 2.45, "C65–Co61": 2.39, "C65–Co64": 2.39}, "angles_deg": {"Co49–H66–C65": 178, "Co52–H66–C65": 129, "Co64–H66–C65": 98, "Co60–C65–H66": 91, "Co61–C65–H66": 46, "Co64–C65–H66": 45}, "imaginary_wavenumber_per_cm": 985, "stiff_vibrations_per_cm": [1376, 1398, 1442, 2730, 3038, 3100], "bonded_neighbours_Å": {"Co49": "9 Co at 2.38 to 2.49", "Co52": "9 Co at 2.38 to 2.47", "Co60": "9 Co at 2.42 to 2.50", "Co61": "H66 1.72, 9 Co at 2.43 to 2.51", "Co64": "H66 1.72, 9 Co at 2.43 to 2.51", "C65": "H69 1.09, H68 1.09, H67 1.12", "H66": "Co64 1.72, Co61 1.72"}, "bader_charges_e": {"Co49": 0.01, "Co52": -0.02, "Co60": 0.04, "Co61": 0.07, "Co64": 0.07, "C65": -0.3, "H66": -0.09}, "moments_muB": {"cell": 114.61, "Co49": 1.79, "Co52": 1.82, "Co60": 1.74, "Co61": 1.66, "Co64": 1.66, "C65": 0.0, "H66": -0.02}, "work_function_eV": 4.44, "dipole_e_Å": 0.33}, {"state": "the path's end", "is": "a minimum", "energy_eV": 0.36, "lengths_Å": {"H66–C65": 1.09, "H66–Co49": 4.01, "H66–Co52": 4.62, "H66–Co64": 3.13, "C65–Co60": 3.47, "C65–Co61": 4.02, "C65–Co64": 3.96}, "bonded_neighbours_Å": {"Co49": "9 Co at 2.39 to 2.46", "Co52": "9 Co at 2.39 to 2.46", "Co60": "9 Co at 2.40 to 2.47", "Co61": "9 Co at 2.39 to 2.47", "Co64": "9 Co at 2.39 to 2.47", "C65": "H68 1.09, H69 1.09, H66 1.09, H67 1.09", "H66": "C65 1.09"}, "bader_charges_e": {"Co49": -0.02, "Co52": -0.02, "Co60": 0.01, "Co61": -0.02, "Co64": -0.02, "C65": 0.0, "H66": -0.01}, "moments_muB": {"cell": 114.56, "Co49": 1.8, "Co52": 1.8, "Co60": 1.81, "Co61": 1.8, "Co64": 1.8, "C65": -0.01, "H66": -0.01}, "work_function_eV": 4.95, "dipole_e_Å": 0.1}, {"state": "the surface after the step", "is": "a minimum", "bonded_neighbours_Å": {"Co49": "9 Co at 2.39 to 2.46", "Co52": "9 Co at 2.39 to 2.46", "Co60": "9 Co at 2.39 to 2.46", "Co61": "9 Co at 2.39 to 2.46", "Co64": "9 Co at 2.39 to 2.46"}, "bader_charges_e": {"Co49": -0.02, "Co52": -0.02, "Co60": -0.02, "Co61": -0.02, "Co64": -0.02}, "moments_muB": {"cell": 114.57, "Co49": 1.8, "Co52": 1.8, "Co60": 1.8, "Co61": 1.8, "Co64": 1.8}, "work_function_eV": 5.11, "cell's_moment_by_method_muB": {"r²SCAN+rVV10": 114.6, "rev-vdW-DF2": 106.6, "RPBE": 107.5}, "dipole_e_Å": 0.02}, {"state": "the leaving gas", "is": "a molecule of CH₄", "lengths_Å": {"H66–C65": 1.09}, "bonded_neighbours_Å": {"C65": "H69 1.09, H66 1.09, H68 1.09, H67 1.09", "H66": "C65 1.09"}, "bader_charges_e": {"C65": 0.02, "H66": 0.0}, "homo_lumo_gap_eV": {"r²SCAN+rVV10": 9.74}}]}, "structures": {"about": "Positions in Å of the reacting groups and the atoms that hold them, with the vacuum along +z. The slab is periodic in its plane, so two bonded atoms may be printed a cell apart. The minima and saddles are r²SCAN+rVV10's.", "the path's start": "Co49 -3.62 9.29 11.97; Co52 -2.47 7.11 11.98; Co60 -7.44 7.09 12.03; Co61 -6.17 9.23 12.13; Co64 -4.94 7.11 12.13; C65 -6.49 7.64 13.78; H66 -4.69 8.66 12.96; H67 -7.41 7.11 14.10; H68 -6.53 8.64 14.24; H69 -5.64 7.10 14.25", "the saddle": "Co49 -3.68 9.26 12.00; Co52 -2.46 7.11 11.98; Co60 -7.41 7.10 12.04; Co61 -6.17 9.27 12.06; Co64 -4.91 7.09 12.06; C65 -6.12 7.85 13.98; H66 -5.12 8.42 13.13; H67 -7.08 7.29 13.94; H68 -6.31 8.77 14.54; H69 -5.42 7.23 14.54", "the path's end": "Co49 -3.70 9.25 11.99; Co52 -2.47 7.11 11.99; Co60 -7.39 7.11 12.00; Co61 -6.16 9.25 11.98; Co64 -4.93 7.11 11.98; C65 -6.88 7.29 15.42; H66 -6.06 7.70 14.84; H67 -7.62 6.85 14.75; H68 -7.35 8.08 16.00; H69 -6.50 6.51 16.09"}, "notes_on_the_results": {"doubts": ["The path's start lies 0.51 eV above the surface before the step. No path up to it was converged, so a higher saddle may lie there."]}, "run_times": ["search for the lowest product with the learned potential PET-OMat and D3(BJ), 2 runs (69 atoms): 103 to 119 s each on 16 vCPUs (AMD EPYC, Intel Xeon).", "first guesses at the step's saddles with the learned potential PET-OMat and D3(BJ), 2 runs (69 atoms): 83 to 135 s each on 16 vCPUs (AMD EPYC).", "relaxations with a learned potential, and not DFT, 2 runs (64 to 69 atoms): 2 to 33 s each on one shared H100.", "checks of the proposed structures with the learned potential PET-OMat and D3(BJ), 3 runs (69 atoms): 13 to 33 s each on 8 vCPUs (AMD EPYC, Intel Xeon).", "r²SCAN+rVV10 relaxation in our DFT code, with the learned potential PET-OMat choosing the steps, 9 runs (64 to 69 atoms): 351 to 779 s each on 16 vCPUs (AMD EPYC, Intel Xeon).", "r²SCAN+rVV10 single point in our DFT code, with a search for lower electronic states, 12 runs (64 to 69 atoms): 220 to 962 s each on 16 vCPUs (AMD EPYC, Intel Xeon).", "r²SCAN+rVV10 relaxation of a molecule in our DFT code, with the learned potential PET-MAD choosing the steps, 2 runs (5 atoms): 12 to 17 s each on 8 vCPUs (AMD EPYC).", "r²SCAN+rVV10 single point of a molecule in our DFT code, with a search for lower electronic states, 2 runs (5 atoms): 13 to 39 s each on 8 vCPUs (AMD EPYC, Intel Xeon).", "search for the step's paths with the learned potential PET-OMat and D3(BJ) (69 atoms): 563 s on 16 vCPUs (AMD EPYC).", "searches for saddles and their ends with a learned potential, and not DFT, 3 runs (69 atoms): 6 to 97 s each on one shared H100.", "turning groups about their bonds, with no energies: 3 s on 4 vCPUs (AMD EPYC).", "r²SCAN+rVV10 search for saddles and their ends in our DFT code, with the learned potential PET-OMat choosing the steps (69 atoms): 4,237 s on 16 vCPUs (AMD EPYC).", "rev-vdW-DF2 single point of a molecule in our DFT code, with a search for lower electronic states (5 atoms): 10 s on 8 vCPUs (AMD EPYC).", "RPBE single point of a molecule in our DFT code, with a search for lower electronic states (5 atoms): 6 s on 8 vCPUs (AMD EPYC).", "rev-vdW-DF2 single point in our DFT code, with a search for lower electronic states (69 atoms): 153 s on 16 vCPUs (AMD EPYC).", "RPBE single point in our DFT code, with a search for lower electronic states (69 atoms): 278 s on 16 vCPUs (Intel Xeon).", "rev-vdW-DF2 single points on 3 structures in our DFT code, with a search for lower electronic states (69 atoms): 387 s on 16 vCPUs (AMD EPYC).", "RPBE single points on 3 structures in our DFT code, with a search for lower electronic states (69 atoms): 575 s on 16 vCPUs (Intel Xeon).", "r²SCAN+rVV10 force constants by finite differences in our DFT code, 4 runs (64 to 69 atoms): 1,147 to 6,205 s each on 16 vCPUs (AMD EPYC, Intel Xeon, Intel Xeon Platinum 8488C).", "r²SCAN+rVV10 force constants by finite differences in our DFT code (5 atoms): 51 s on 8 vCPUs (AMD EPYC)."]}